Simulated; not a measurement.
{"formula": "Sc3As2", "space_group": "P4/m", "property": "magnetic moments under pressure", "method": {"name": "r²SCAN, from cells of slightly less and more volume with the shape and atoms relaxed, at 0 K", "program": "dft", "known_error": "In our tests of r²SCAN on three strongly magnetic metals, the net moment's fall with pressure was within 12% of the measured one in two of them, but three times too small in YFe₂, and in 29 crystals whose d ln m/d ln V was 1 or more, another meta-GGA found no magnetic order in half, and typically differed by a factor of two in the rest."}, "notes": ["The remaining notes are on the crystal's structure and ground state.", "A real form can lie above another if it is made at high pressure or temperature. DFT can also misrank two forms, as r²SCAN puts rutile above anatase, and hcp Co above bcc."], "caution": "The crystal's structure or ground state is in some doubt; see the notes after the results.", "structure": {"cell": {"a": 10.345, "c": 3.866}, "sites": [["Sc", "1a", 0, 0, 0], ["Sc", "1d", 0.5, 0.5, 0.5], ["Sc", "2e", 0, 0.5, 0], ["Sc", "4j", 0.3071, 0.3649, 0], ["Sc", "4k", 0.1046, 0.7825, 0.5], ["As", "4j", 0.081, 0.246, 0], ["As", "4k", 0.2239, 0.5496, 0.5]], "relaxed_in": "r²SCAN", "starting_structure": "a calculated one from the Materials Project"}, "values": {"log_moment_slope_with_log_volume": 1.29, "hydrostatic_bulk_modulus_GPa": 84.0}, "ground_state": {"method": "r²SCAN", "program": "dft", "energy_above_hull_meV_per_atom": 45, "magnetic_order": "ferromagnetic"}, "notes_on_the_results": {"notes": ["With 2% less and more volume (steps of 0.02 in ln V), and the shape and atoms relaxed, in the same magnetic order, the pressure changes by +1.75 and −1.61 GPa, which is a bulk modulus of 84.0 GPa. Each 1% of volume changes a by 0.30% and c by 0.40%.", "The integral of the spin density's size, which is 0.21 μB per atom, changes by −2.60% when squeezed and by +2.56% when stretched, so d ln m/d ln V is 1.29. The net moment changes by −0.023 and +0.023 μB per formula unit.", "The remaining notes are on the crystal's structure and ground state.", "The crystal lies 45 meV per atom above another structure of this formula, one from the Materials Project in space group Pnma.", "DFT often gives a metal weak moments that the real one lacks, so this one's may not be real."]}, "run_times": {"this_property": ["r²SCAN relaxation in a fixed cell, 5 runs (20 atoms, 224 k-points, spin-polarised): from 45 s (1 step) to 94 s (4 steps) on 16 vCPUs (AMD EPYC), summing to 5.6 min."]}}